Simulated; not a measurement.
{"formula": "Re3P4", "space_group": "C2/m", "property": "Bader charges", "method": {"name": "r²SCAN, with Bader's analysis of the density", "program": "our DFT code", "known_error": "In our tests on over 100 crystals, our DFT code's and VASP's mean charges of an element differed by 0.01 e in the median, and by about 0.3 e at most, in perchlorates, where our DFT code's match a calculation with all the electrons."}, "notes": ["Sites are numbered by element in the order of the structure's list, and are given only where an element's atoms differ by 0.05 e or more.", "A Bader charge is not an oxidation state: in a salt it's usually smaller, and in an alloy it also counts how the atoms share the space.", "Our own script averages the atoms' charges, and gives any maximum of the density on a bond between two like atoms of a non-metal or metalloid to those atoms.", "Electrons between the atoms, as in an electride, count as an atom's unless the density has a maximum there.", "The values leave out spin–orbit coupling."], "values": {"mean_charges_e": {"Re": 0.5, "P": -0.38}, "charges_of_unlike_sites_e": {"P1": -0.33, "P2": -0.42}, "mean_basin_volumes_Å3": {"Re": 14.3, "P": 14.8}}, "structure": {"cell": {"a": 12.188, "b": 3.031, "c": 6.039, "beta": 113.85}, "sites": [["Re", "2a", 0, 0, 0], ["Re", "4i", 0.2637, 0, 0.3189], ["P", "4i", 0.086, 0, 0.4363], ["P", "4i", 0.3512, 0, 0.0235]], "relaxed_in": "r²SCAN", "starting_structure": "a calculated one from the Materials Project"}, "ground_state": {"method": "r²SCAN", "program": "our DFT code", "energy_above_hull_meV_per_atom": 0, "magnetic_order": "none"}, "run_times": {"this_property": ["Our DFT code, r²SCAN single point with Bader charges (7 atoms, 864 k-points): 33 s on 4 vCPUs (AMD EPYC)."]}}